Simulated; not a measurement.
{"formula": "Tb4N2Se3", "space_group": "C2/m", "property": "electronic permittivity and Born charges", "method": {"name": "HSE06 perturbation theory, with the ions held, on the structure from r²SCAN", "program": "our DFT code", "known_error": "In our tests of HSE06 on 19 crystals without moments, the electronic permittivity was typically 2% from the measured one, and at worst 35% too low, but no tested crystal had 4f in the core."}, "notes": ["The indices and the reflectance, at normal incidence, hold well below the gap and above the vibrations, and the polarisability is by Clausius and Mossotti's relation. A single permittivity is a mean over directions, and the single index and the reflectance follow from the mean electronic permittivity. The principal indices are listed lowest first, and the birefringence is their spread.", "Tensors have x along a and y in the plane of a and b, and a Born tensor is that of the atom at its site's listed position, with a row for each direction of the field. An element's sites are numbered in the structure's order.", "The structure's stability wasn't tested in HSE06.", "The remaining notes are on the crystal's structure and ground state.", "Tb is calculated as trivalent, with its 4f electrons held in the core, so their moment and levels are left out. Its PAW file is pslibrary's, regenerated with an added f projector that was set by agreement with VASP.", "The gap in r²SCAN is typically 20 to 30% too narrow, by our tests."], "caution": "The crystal's structure or ground state is in some doubt; see the notes after the results.", "values": {"electronic_permittivity": 6.18, "refractive_index": 2.49, "principal_refractive_indices": [2.42, 2.499, 2.535], "birefringence": 0.116, "reflectance_below_the_gap": 0.182, "electronic_polarisability_Å3_per_formula_unit": 31.5, "electronic_permittivity_tensor": [[6.22, 0, -0.1], [0, 6.43, 0], [-0.1, 0, 5.88]], "born_charges_e": [{"site": "Tb1", "mean": 3.77, "tensor": [[2.79, 0, -0.52], [0, 4.17, 0], [-0.47, 0, 4.36]]}, {"site": "Tb2", "mean": 3.63, "tensor": [[4.33, 0, 0.56], [0, 3.54, 0], [0.54, 0, 3.02]]}, {"site": "N", "mean": -3.73, "tensor": [[-3.07, 0, -0.75], [0, -3.55, 0], [-0.67, 0, -4.56]]}, {"site": "Se1", "mean": -2.47, "tensor": [[-2.48, 0, 0.76], [0, -2.56, 0], [0.49, 0, -2.35]]}, {"site": "Se2", "mean": -2.44, "tensor": [[-2.8, 0, 0.33], [0, -2.88, 0], [0.35, 0, -1.65]]}]}, "structure": {"cell": {"a": 13.35, "b": 3.936, "c": 10.29, "beta": 129.61}, "sites": [["Tb", "4i", 0.2433, 0, 0.3596], ["Tb", "4i", 0.4422, 0, 0.1516], ["N", "4i", 0.352, 0, 0.6378], ["Se", "2a", 0, 0, 0], ["Se", "4i", 0.166, 0, 0.7721]], "relaxed_in": "r²SCAN", "starting_structure": "a measured one from the Crystallography Open Database"}, "ground_state": {"method": "r²SCAN", "program": "our DFT code", "energy_above_hull_meV_per_atom": 0, "magnetic_order_without_4f_moments": "none"}, "notes_on_the_results": {"notes": ["The field's first k-mesh was too coarse, so HSE06's response is from a finer one.", "The remaining notes are on the crystal's structure and ground state.", "Learned potentials relaxed some other structures of this formula and put them higher, and DFT didn't calculate them, so one may still be lower."]}, "run_times": {"this_property": ["Our DFT code, HSE06 single point (9 atoms, 24 k-points): 46 s on 16 vCPUs (AMD EPYC).", "Our DFT code, HSE06 DFPT permittivity and Born charges with their ground state (9 atoms, 24 k-points): 7.5 min on 16 vCPUs (AMD EPYC).", "Our DFT code, HSE06 DFPT permittivity and Born charges with their ground state (9 atoms, 108 k-points): 27 min on 32 vCPUs (AMD EPYC).", "Our DFT code, r²SCAN DFPT permittivity and Born charges with their ground state (9 atoms, 24 k-points): 2.1 min on 4 vCPUs (AMD EPYC).", "Our DFT code, r²SCAN DFPT permittivity and Born charges with their ground state (9 atoms, 81 k-points, 160-point k-mesh for the field's response in a reduced basis, 576-point k-mesh for the sum of the electric susceptibility): 2.4 min on 16 vCPUs (AMD EPYC).", "Together these used 17 vCPU-hours."]}}